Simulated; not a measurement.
{"material": "amorphous Hf₅₅Al₃₃Si₁₂ oxide", "family": "amorphous high-κ oxides", "design": {"base": "Hf", "second": "Si", "second_percent": 12, "third": "Al", "third_percent": 33, "fourth": null, "fourth_percent": 0, "nitrogen": 0}, "nominal_atomic_percent": {"Al": 11.64, "Hf": 19.4, "O": 64.73, "Si": 4.23}, "method": "The learned potential PET-MAD-S 1.6 cooled 6 melts of about 101 atoms (starting temperature 4200 to 4500 K) at 92 to 99 K/ps, with its pressure corrected to DFT's, to 45% of their starting temperature, and then to 300 K in a few ps. r²SCAN+rVV10 then relaxed each glass's atoms and volume at 0 K. Springs kept the hot anions from pairing. So fast a quench leaves more disorder than a real glass has, and the composition may really crystallise or unmix. VASP then calculated the cells in r²SCAN+rVV10 at one k-point, without spin. A cell counts as relaxed if no force is over 0.15 eV/Å. A learned potential proposes how the ions follow a strain or a field, and directions in which it slides are pinned. That can leave one cell's modulus a fifth too high. The moduli are Voigt's averages, an upper bound. Neighbours are counted within 1.32 times the cation's usual distance to its three nearest anions, and their means are over the cations. The mean bond length averages each kind of bond's median. The formation energy is from the elements' crystals and molecules, whose runs had their own cutoff and k-meshes, with no correction. The electrons' responses are plain r²SCAN's. The spectrum is of independent electrons on a finer mesh, with the empty bands raised by HSE06's shift. Tauc's line is fitted where α is 30,000 to 200,000 per cm, and no gap is given where it ends well below the cells' lowest transitions. The index is at 633 nm, from ε∞ in a finite field, with that spectrum's dispersion.", "check_against_measurements": {"summary": "Against measurements on dense films and bulk glasses of oxides and oxynitrides, this method's mean error, and its root-mean-square error in a change, were: density 1% low and 5% (45 cases); Young's modulus 18% low and 21% (29 cases); index 1% high and 3% (34 cases); dielectric constant κ 3% low and 37% (76 cases); Tauc gap 13% low and 23% (31 cases, and 1 with no value). Over amorphous materials of all sorts, they were 1% high and 2% for 50 bond lengths, and 1% high and 13% for 53 coordination numbers. No formation energy or thermal conductivity was compared.", "properties": {"density": {"bar": "met", "least_change_taken_as_resolved": "12%"}, "Young's modulus": {"bar": "missed, with an error in a change of 21% (23% among films), against a bar of 11% and 64% for predicting no change", "least_change_taken_as_resolved": "26%"}, "refractive index": {"bar": "missed, with an error in a change of 4.1% among films, against a bar of 3.5% and 19% for predicting no change", "least_change_taken_as_resolved": "7%"}, "dielectric constant κ": {"bar": "missed, with an error in a change of 37% (45% among films), against a bar of 15% and 90% for predicting no change", "least_change_taken_as_resolved": "57%"}, "Tauc gap": {"bar": "missed, with an error in a change of 23%, against a bar of 9% and 39% for predicting no change", "least_change_taken_as_resolved": "26%"}, "mean bond length": {"bar": "missed, with an error in a change of 2.7% among films, against a bar of 2% and 22% for predicting no change", "least_change_taken_as_resolved": "4%"}, "mean coordination number": {"bar": "missed, with an error in a change of 13% (15% among films), against a bar of 10% and 69% for predicting no change", "least_change_taken_as_resolved": "17%"}}}, "density_g_per_cm3": {"mean": 6.79, "standard_error": 0.058, "cells": 6}, "youngs_modulus_gpa": {"mean": 132.766, "standard_error": 7.458, "cells": 6}, "refractive_index": {"mean": 1.905, "standard_error": 0.01, "cells": 4}, "static_dielectric_constant": {"mean": 13.349, "standard_error": 0.207, "cells": 4}, "tauc_gap_ev": {"mean": 5.7, "standard_error": 0.016, "cells": 4}, "mean_coordination": {"mean": 5.413, "standard_error": 0.031, "cells": 6}, "mean_bond_length_angstrom": {"mean": 1.976, "standard_error": 0.002, "cells": 6}, "formation_energy_ev_per_atom": {"mean": -3.451, "standard_error": 0.005, "cells": 6}, "reuss_lower_bound_on_youngs_modulus_gpa": 120.333, "neighbours": {"Al": {"O": {"number": 4.514, "median_distance_angstrom": 1.8}}, "Hf": {"O": {"number": 6.239, "median_distance_angstrom": 2.102}}, "O": {"Al": {"number": 0.808, "median_distance_angstrom": 1.8}, "Hf": {"number": 1.867, "median_distance_angstrom": 2.102}, "Si": {"number": 0.274, "median_distance_angstrom": 1.638}}, "Si": {"O": {"number": 4.115, "median_distance_angstrom": 1.638}}}, "spectrum": {"note": "Near and below the gap it includes the defect states that so fast a quench leaves.", "photon_energy_ev": [4.7, 5.2, 5.7, 6.2, 6.7, 7.2, 7.7, 8.2, 8.7], "epsilon_2": [0.0, 0.001, 0.045, 0.268, 0.903, 1.96, 2.931, 3.597, 3.825]}, "notes_on_the_results": {"remarks": ["HSE06's highest filled and lowest empty levels at Γ, which may be a defect's, lie 5.22, 5.58, 5.53, 5.57 eV apart in the cells. It puts the six levels on each side of the gap 1.14 eV further apart, on average, than r²SCAN does.", "Tauc's line is fitted to the cells' mean r²SCAN spectrum of independent electrons, raised by that much, where α is 30,000 to 200,000 cm⁻¹. α first reaches 10,000 cm⁻¹ at 5.85 eV and 100,000 cm⁻¹ at 6.60 eV.", "The cells' own indices are 1.934, 1.903, 1.887, 1.896, and those cells' mean density is 6.822 g/cm³."]}, "run_times": ["melt and quench on the learned potential PET-MAD-S 1.6 (with VASP's single points, to correct its pressure), 6 runs (97 to 102 atoms): 2,794 to 6,369 s each on 4 vCPUs (AMD EPYC, Intel Xeon).", "r²SCAN+rVV10 relaxation in VASP, 6 runs (97 to 102 atoms): 291 to 1,040 s each on 16 vCPUs (AMD EPYC, Intel Xeon).", "r²SCAN response to a field in VASP, 4 runs (99 to 102 atoms): 579 to 2,015 s each on 16 vCPUs (AMD EPYC, Intel Xeon).", "r²SCAN+rVV10 force constants in VASP, 4 runs (99 to 102 atoms): 578 to 918 s each on 16 vCPUs (AMD EPYC, Intel Xeon).", "r²SCAN+rVV10 elastic constants in VASP, 6 runs (97 to 102 atoms): 773 to 1,188 s each on 16 vCPUs (AMD EPYC, Intel Xeon).", "HSE06 levels in VASP, 4 runs (99 to 102 atoms): 214 to 366 s each on 16 vCPUs (AMD EPYC, Intel Xeon).", "r²SCAN optical spectrum in VASP, 4 runs (99 to 102 atoms): 369 to 752 s each on 16 vCPUs (AMD EPYC, Intel Xeon)."]}